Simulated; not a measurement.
{"material": "Ru(0001) on Sb₂O₃(100) (valentinite structure)", "family": "metal films on oxides and halides", "design": {"metal": "Ru(0001)", "substrate": "Sb2O3(100)"}, "interface": "Ru(0001) on Sb₂O₃(100) (valentinite structure)", "metal_structure": "hcp", "model": "A clean film on a clean face, at 0 K. It is strained to a common cell with at least six of its atoms to a layer, and never to a smaller one or a multiple of that, even where the two lattices match, so it usually meets the face at many different sites. The work of adhesion is the work to part them, or twice the metal's surface energy if that is less. The contact angle follows from it by the Young–Dupré equation.", "method": "r²SCAN+rVV10 with PAW at 450 eV, in the DFT code. The learned potential PET-MAD searched for the face's reconstruction and the film's placing, and DFT relaxed the lowest that it found, with the ceramic's lower half held and the film's outer layers rigid. There is no dipole correction. Each material's crystal and surface energy, and an insulator's band edges, were calculated once beforehand, and aren't among this design's timed runs.", "check_against_measurements": {"summary": "The work of adhesion was compared with published wetting, mostly read at second hand (Harding 1970, Ogino 1973, Li 1992, Gladkikh 2015, and others). Nearly all is of liquid drops, whose works were divided by 0.78, the median ratio of the liquids' measured tensions to the calculated surface energies. On 46 pairs, changes were 0.73 J/m² off, against 0.84 for predicting none, but changes of substrate alone were no better than predicting none, and Fe, Co and Ni on silica came out about 1 J/m² too low. So the least change is supported only for a change of metal. A single contact angle, fitted to all pairs, does better, at 0.60. Pairs that reacted in the laboratory were left out, though some are allowed here, such as Ti on MgO. The angle was not scored, and the height and the barrier are unchecked. Three pairs that were found later, on Y₂O₃ and BaTiO₃, were missed by 0.4 to 0.6 J/m², and leave those figures nearly as they are. Only 16 of the listed crystals were compared, so the rest are unchecked, as are films of Sb, Bi and compounds.", "properties": {"work of adhesion": {"bar": "missed, with an error in a change of 0.73 J/m² where at most 0.45 was allowed, and 73% of signs right where 80% were needed", "least_change_taken_as_resolved": "0.8 J/m²"}}, "failed": {"a work of adhesion's change between two substrates": "an error in a change of 0.68 J/m², against a bar of 0.45 and 0.60 for predicting no change"}}, "known_limit": "The work to part is the strained film's, while the metal's surface energy is the unstrained one. The contact angle, the cap on the work of adhesion and any interface energy therefore mix the two, and may be biased where the strain changes the film's area by over 5%, as it does in this cell. The size of that bias wasn't calculated.", "work_of_adhesion_J_per_m2": 0.97, "work_to_part_J_per_m2": 0.97, "work_to_part_before_sides_relax_J_per_m2": 1.11, "work_to_part_by_PET_MAD_J_per_m2": 0.52, "given_back_as_sides_relax_J_per_m2": {"film": 0.04, "ceramic": 0.09}, "contact_angle_degrees": 134, "metal_surface_energy_J_per_m2": 3.24, "ceramic_surface_energy_mean_of_both_faces_J_per_m2": 0.27, "first_layer_above_highest_ceramic_atom_angstrom": 2.16, "first_layer_to_nearest_ceramic_atom": {"Ru–Sb": {"least_angstrom": 2.49, "mean_angstrom": 3.47, "film_atoms": 20, "film_atoms_near_the_least": 7, "near_means_within_angstrom": 0.35}, "Ru–O": {"least_angstrom": 2.43, "mean_angstrom": 3.41, "film_atoms": 20, "film_atoms_near_the_least": 4, "near_means_within_angstrom": 0.35}}, "in_the_top_angstrom_of_a_cell_of_the_bare_face": "2 Sb and 4 O", "area_angstrom2": 133.3, "film_principal_strains": [0.0595, -0.0003], "angle_as_laid_between_film_shortest_in_plane_bond_and_face_shortest_repeat_degrees": 0.0, "k_mesh": [5, 1, 1], "electron_barrier_with_HSE06_edges_eV": 1.33, "ceramic_HSE06_gap_on_its_mesh_eV": 2.91, "barrier_range_over_the_middle_atoms_eV": 0.47, "barrier_definition": "The bulk's HSE06 conduction edge, lined up on the electrostatic potential at the slab's middle atoms, less the slab's r²SCAN+rVV10 Fermi level. The range is the span of those atoms' line-ups. That span is between single sites of a thin, relaxed slab, and isn't the mean's error. In 173 test designs the innermost atoms alone moved the mean by at most about 0.25 eV.", "bulk_HSE06_and_r2SCAN_edges_seconds_on_16_CPUs": 100, "crystals": ["Sb₂O₃ is indexed in Pccn, with a = 4.893 Å, b = 12.367 Å, c = 5.390 Å, as DFT relaxed it. It started from the Crystallography Open Database's entry 9007587, which PET-MAD relaxed first."], "structure_relaxed_by_PET_MAD": {"cell_angstrom": [[0.0, 5.39, 0.0], [-24.733, 0.0, 0.0], [0.0, 0.0, 28.777]], "elements": ["Sb", "Sb", "Sb", "Sb", "O", "O", "O", "O", "O", "O", "O", "O", "O", "O", "O", "O", "Sb", "Sb", "Sb", "Sb", "Sb", "Sb", "Sb", "Sb", "O", "O", "O", "O", "O", "O", "O", "O", "O", "O", "O", "O", "Sb", "Sb", "Sb", "Sb", "Sb", "Sb", "Sb", "Sb", "O", "O", "O", "O", "O", "O", "O", "O", "O", "O", "O", "O", "Sb", "Sb", "Sb", "Sb", "Sb", "Sb", "Sb", "Sb", "O", "O", "O", "O", "O", "O", "O", "O", "O", "O", "O", "O", "Sb", "Sb", "Sb", "Sb", "Ru", "Ru", "Ru", "Ru", "Ru", "Ru", "Ru", "Ru", "Ru", "Ru", "Ru", "Ru", "Ru", "Ru", "Ru", "Ru", "Ru", "Ru", "Ru", "Ru", "Ru", "Ru", "Ru", "Ru", "Ru", "Ru", "Ru", "Ru", "Ru", "Ru", "Ru", "Ru", "Ru", "Ru", "Ru", "Ru", "Ru", "Ru", "Ru", "Ru", "Ru", "Ru", "Ru", "Ru", "Ru", "Ru", "Ru", "Ru", "Ru", "Ru", "Ru", "Ru", "Ru", "Ru", "Ru", "Ru", "Ru", "Ru", "Ru", "Ru", "Ru", "Ru", "Ru", "Ru", "Ru", "Ru", "Ru", "Ru", "Ru", "Ru", "Ru", "Ru", "Ru", "Ru", "Ru", "Ru", "Ru", "Ru", "Ru", "Ru"], "positions_angstrom": [[-10.75, 0.976, 5.501], [-23.117, 0.976, 5.501], [-7.805, 3.672, 5.5], [-20.172, 3.672, 5.5], [-11.694, 4.693, 6.047], [-24.06, 4.693, 6.047], [-6.862, 1.998, 6.046], [-19.228, 1.998, 6.046], [-9.131, 0.167, 6.309], [-21.497, 0.167, 6.309], [-9.425, 2.862, 6.309], [-21.792, 2.862, 6.309], [-6.919, 4.584, 7.04], [-19.285, 4.584, 7.04], [-11.635, 1.888, 7.042], [-24.001, 1.888, 7.042], [-7.651, 0.999, 7.525], [-20.017, 0.999, 7.525], [-10.904, 3.694, 7.527], [-23.271, 3.694, 7.527], [-4.608, 4.412, 7.855], [-16.975, 4.412, 7.855], [-1.578, 1.716, 7.853], [-13.944, 1.716, 7.853], [-5.47, 0.794, 8.401], [-17.837, 0.794, 8.401], [-0.717, 3.489, 8.399], [-13.083, 3.489, 8.399], [-3.106, 5.287, 8.916], [-15.473, 5.287, 8.916], [-3.081, 2.593, 8.913], [-15.448, 2.593, 8.913], [-0.725, 0.786, 9.392], [-13.091, 0.786, 9.392], [-5.461, 3.481, 9.393], [-17.828, 3.481, 9.393], [-1.575, 4.426, 9.948], [-13.942, 4.426, 9.948], [-4.608, 1.731, 9.948], [-16.975, 1.731, 9.948], [-10.798, 1.029, 10.382], [-23.099, 0.885, 10.399], [-7.806, 3.578, 10.381], [-20.125, 3.734, 10.421], [-11.644, 4.659, 10.901], [-23.974, 4.538, 10.968], [-6.937, 1.843, 10.962], [-19.27, 1.975, 10.94], [-9.33, 0.108, 11.486], [-21.567, 0.092, 11.435], [-9.342, 2.778, 11.408], [-21.595, 2.808, 11.508], [-7.015, 4.475, 11.996], [-19.218, 4.698, 11.958], [-11.703, 2.0, 11.912], [-23.908, 1.777, 12.007], [-7.771, 0.908, 12.53], [-20.133, 1.081, 12.501], [-10.777, 3.767, 12.463], [-23.161, 3.602, 12.546], [-4.826, 4.108, 12.81], [-17.062, 4.682, 12.734], [-1.37, 1.416, 12.808], [-13.857, 1.988, 12.695], [-5.473, 0.58, 13.261], [-17.788, 1.126, 13.176], [-0.723, 3.277, 13.252], [-13.123, 3.819, 13.128], [-3.204, 5.005, 13.756], [-15.548, 5.576, 13.891], [-2.998, 2.315, 13.741], [-15.367, 2.884, 13.854], [-0.765, 0.464, 14.481], [-13.075, 1.126, 14.316], [-5.442, 3.156, 14.479], [-17.824, 3.824, 14.372], [-1.751, 4.072, 14.778], [-13.953, 4.738, 14.698], [-4.452, 1.383, 14.785], [-16.93, 2.045, 14.741], [-25.411, 3.107, 16.982], [-25.322, 5.862, 16.906], [-27.88, 4.456, 17.034], [-30.376, 3.175, 16.903], [-27.887, 7.162, 17.039], [-30.4, 5.815, 16.965], [-32.846, 4.454, 16.981], [-35.261, 3.092, 16.99], [-32.866, 7.138, 16.989], [-35.263, 5.783, 16.989], [-37.79, 4.381, 17.028], [-40.244, 3.08, 17.015], [-37.678, 7.095, 16.915], [-40.255, 5.771, 17.011], [-42.694, 4.394, 16.908], [-45.213, 3.094, 16.987], [-42.787, 7.074, 17.012], [-45.223, 5.786, 16.989], [-47.627, 4.443, 16.985], [-47.614, 7.149, 16.988], [-24.549, 4.472, 18.993], [-24.526, 7.146, 19.007], [-26.939, 5.805, 19.023], [-29.536, 4.456, 19.019], [-26.991, 3.113, 19.045], [-29.537, 7.165, 19.001], [-31.966, 5.791, 19.02], [-34.427, 4.44, 19.024], [-31.93, 3.104, 18.995], [-34.444, 7.135, 19.024], [-36.898, 5.783, 19.013], [-39.397, 4.439, 19.05], [-36.895, 3.054, 19.015], [-39.318, 7.126, 19.012], [-41.88, 5.751, 19.019], [-44.282, 4.438, 18.996], [-41.876, 3.084, 19.013], [-44.354, 7.131, 19.028], [-46.799, 5.79, 19.024], [-46.787, 3.098, 19.022], [-25.379, 3.095, 21.149], [-25.379, 5.79, 21.149], [-27.852, 4.442, 21.149], [-30.326, 3.095, 21.149], [-27.852, 7.137, 21.149], [-30.326, 5.79, 21.149], [-32.799, 4.442, 21.149], [-35.272, 3.095, 21.149], [-32.799, 7.137, 21.149], [-35.272, 5.79, 21.149], [-37.746, 4.442, 21.149], [-40.219, 3.095, 21.149], [-37.746, 7.137, 21.149], [-40.219, 5.79, 21.149], [-42.692, 4.442, 21.149], [-45.166, 3.095, 21.149], [-42.692, 7.137, 21.149], [-45.166, 5.79, 21.149], [-47.639, 4.442, 21.149], [-47.639, 7.137, 21.149], [-24.555, 4.442, 23.277], [-24.555, 7.137, 23.277], [-27.028, 5.79, 23.277], [-29.501, 4.442, 23.277], [-27.028, 3.095, 23.277], [-29.501, 7.137, 23.277], [-31.975, 5.79, 23.277], [-34.448, 4.442, 23.277], [-31.975, 3.095, 23.277], [-34.448, 7.137, 23.277], [-36.921, 5.79, 23.277], [-39.394, 4.442, 23.277], [-36.921, 3.095, 23.277], [-39.394, 7.137, 23.277], [-41.868, 5.79, 23.277], [-44.341, 4.442, 23.277], [-41.868, 3.095, 23.277], [-44.341, 7.137, 23.277], [-46.814, 5.79, 23.277], [-46.814, 3.095, 23.277]]}, "structure_relaxed_by_DFT": {"cell_angstrom": [[0.0, 5.39, 0.0], [-24.733, 0.0, 0.0], [0.0, 0.0, 28.777]], "elements": ["Sb", "Sb", "Sb", "Sb", "O", "O", "O", "O", "O", "O", "O", "O", "O", "O", "O", "O", "Sb", "Sb", "Sb", "Sb", "Sb", "Sb", "Sb", "Sb", "O", "O", "O", "O", "O", "O", "O", "O", "O", "O", "O", "O", "Sb", "Sb", "Sb", "Sb", "Sb", "Sb", "Sb", "Sb", "O", "O", "O", "O", "O", "O", "O", "O", "O", "O", "O", "O", "Sb", "Sb", "Sb", "Sb", "Sb", "Sb", "Sb", "Sb", "O", "O", "O", "O", "O", "O", "O", "O", "O", "O", "O", "O", "Sb", "Sb", "Sb", "Sb", "Ru", "Ru", "Ru", "Ru", "Ru", "Ru", "Ru", "Ru", "Ru", "Ru", "Ru", "Ru", "Ru", "Ru", "Ru", "Ru", "Ru", "Ru", "Ru", "Ru", "Ru", "Ru", "Ru", "Ru", "Ru", "Ru", "Ru", "Ru", "Ru", "Ru", "Ru", "Ru", "Ru", "Ru", "Ru", "Ru", "Ru", "Ru", "Ru", "Ru", "Ru", "Ru", "Ru", "Ru", "Ru", "Ru", "Ru", "Ru", "Ru", "Ru", "Ru", "Ru", "Ru", "Ru", "Ru", "Ru", "Ru", "Ru", "Ru", "Ru", "Ru", "Ru", "Ru", "Ru", "Ru", "Ru", "Ru", "Ru", "Ru", "Ru", "Ru", "Ru", "Ru", "Ru", "Ru", "Ru", "Ru", "Ru", "Ru", "Ru"], "positions_angstrom": [[-10.75, 0.976, 5.501], [-23.117, 0.976, 5.501], [-7.805, 3.672, 5.5], [-20.172, 3.672, 5.5], [-11.694, 4.693, 6.047], [-24.06, 4.693, 6.047], [-6.862, 1.998, 6.046], [-19.228, 1.998, 6.046], [-9.131, 0.167, 6.309], [-21.497, 0.167, 6.309], [-9.425, 2.862, 6.309], [-21.792, 2.862, 6.309], [-6.919, 4.584, 7.04], [-19.285, 4.584, 7.04], [-11.635, 1.888, 7.042], [-24.001, 1.888, 7.042], [-7.651, 0.999, 7.525], [-20.017, 0.999, 7.525], [-10.904, 3.694, 7.527], [-23.271, 3.694, 7.527], [-4.608, 4.412, 7.855], [-16.975, 4.412, 7.855], [-1.578, 1.716, 7.853], [-13.944, 1.716, 7.853], [-5.47, 0.794, 8.401], [-17.837, 0.794, 8.401], [-0.717, 3.489, 8.399], [-13.083, 3.489, 8.399], [-3.106, 5.287, 8.916], [-15.473, 5.287, 8.916], [-3.081, 2.593, 8.913], [-15.448, 2.593, 8.913], [-0.725, 0.786, 9.392], [-13.091, 0.786, 9.392], [-5.461, 3.481, 9.393], [-17.828, 3.481, 9.393], [-1.575, 4.426, 9.948], [-13.942, 4.426, 9.948], [-4.608, 1.731, 9.948], [-16.975, 1.731, 9.948], [-10.778, 1.054, 10.445], [-23.092, 0.903, 10.458], [-7.818, 3.594, 10.428], [-20.143, 3.763, 10.498], [-11.638, 4.689, 10.95], [-23.966, 4.554, 10.998], [-6.949, 1.856, 10.98], [-19.278, 2.01, 11.0], [-9.313, 0.139, 11.53], [-21.557, 0.13, 11.492], [-9.358, 2.809, 11.449], [-21.611, 2.847, 11.574], [-7.018, 4.475, 12.032], [-19.213, 4.731, 12.016], [-11.712, 2.026, 11.952], [-23.912, 1.782, 12.052], [-7.735, 0.92, 12.572], [-20.131, 1.118, 12.561], [-10.788, 3.795, 12.511], [-23.207, 3.616, 12.601], [-4.829, 4.098, 12.8], [-17.084, 4.699, 12.77], [-1.387, 1.406, 12.808], [-13.844, 1.989, 12.717], [-5.446, 0.586, 13.222], [-17.763, 1.159, 13.202], [-0.764, 3.285, 13.222], [-13.143, 3.838, 13.134], [-3.204, 4.985, 13.734], [-15.547, 5.587, 13.918], [-3.006, 2.294, 13.741], [-15.362, 2.898, 13.861], [-0.757, 0.44, 14.452], [-13.071, 1.123, 14.328], [-5.469, 3.129, 14.439], [-17.819, 3.839, 14.406], [-1.756, 4.059, 14.772], [-13.956, 4.73, 14.709], [-4.474, 1.366, 14.781], [-16.916, 2.052, 14.772], [-25.402, 3.108, 16.958], [-25.327, 5.86, 16.881], [-27.886, 4.446, 17.0], [-30.354, 3.172, 16.877], [-27.878, 7.159, 17.001], [-30.392, 5.81, 16.941], [-32.822, 4.44, 16.943], [-35.259, 3.074, 16.944], [-32.858, 7.122, 16.942], [-35.239, 5.78, 16.945], [-37.796, 4.368, 17.007], [-40.218, 3.067, 16.969], [-37.664, 7.083, 16.888], [-40.27, 5.754, 16.964], [-42.673, 4.387, 16.883], [-45.218, 3.085, 16.945], [-42.775, 7.071, 17.005], [-45.226, 5.781, 16.943], [-47.645, 4.433, 16.94], [-47.59, 7.132, 16.944], [-24.541, 4.456, 18.95], [-24.51, 7.145, 18.959], [-26.97, 5.785, 18.99], [-29.516, 4.453, 18.989], [-26.998, 3.094, 18.998], [-29.523, 7.146, 18.954], [-31.973, 5.784, 18.97], [-34.43, 4.427, 18.952], [-31.961, 3.087, 18.942], [-34.432, 7.126, 18.955], [-36.886, 5.77, 18.956], [-39.397, 4.42, 19.001], [-36.88, 3.05, 18.964], [-39.34, 7.108, 18.965], [-41.863, 5.749, 18.981], [-44.312, 4.43, 18.941], [-41.864, 3.075, 18.965], [-44.372, 7.124, 18.977], [-46.799, 5.774, 18.958], [-46.801, 3.092, 18.948], [-25.383, 3.084, 21.048], [-25.383, 5.779, 21.048], [-27.856, 4.432, 21.048], [-30.329, 3.084, 21.048], [-27.856, 7.126, 21.048], [-30.329, 5.779, 21.048], [-32.803, 4.432, 21.048], [-35.276, 3.084, 21.048], [-32.803, 7.126, 21.048], [-35.276, 5.779, 21.048], [-37.749, 4.432, 21.048], [-40.222, 3.084, 21.048], [-37.749, 7.126, 21.048], [-40.222, 5.779, 21.048], [-42.696, 4.432, 21.048], [-45.169, 3.084, 21.048], [-42.696, 7.126, 21.048], [-45.169, 5.779, 21.048], [-47.642, 4.432, 21.048], [-47.642, 7.126, 21.048], [-24.558, 4.432, 23.176], [-24.558, 7.126, 23.176], [-27.032, 5.779, 23.176], [-29.505, 4.432, 23.176], [-27.032, 3.084, 23.176], [-29.505, 7.126, 23.176], [-31.978, 5.779, 23.176], [-34.452, 4.432, 23.176], [-31.978, 3.084, 23.176], [-34.452, 7.126, 23.176], [-36.925, 5.779, 23.176], [-39.398, 4.432, 23.176], [-36.925, 3.084, 23.176], [-39.398, 7.126, 23.176], [-41.872, 5.779, 23.176], [-44.345, 4.432, 23.176], [-41.872, 3.084, 23.176], [-44.345, 7.126, 23.176], [-46.818, 5.779, 23.176], [-46.818, 3.084, 23.176]]}, "notes_on_the_results": {"warnings": ["The ceramic itself would cleave for less than the work of adhesion, at 0.54 J/m²."]}, "run_times": ["search of a film's placings with PET-MAD (160 atoms): 152 s on 16 vCPUs (Intel Xeon).", "r²SCAN+rVV10 relaxation of a slab, 5 runs (80 to 160 atoms): 83 to 782 s each on 16 vCPUs (AMD EPYC, Intel Xeon).", "r²SCAN+rVV10 levels of a slab (160 atoms): 304 s on 16 vCPUs (Intel Xeon)."]}